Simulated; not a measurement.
{"formula": "AuRu(PO4)2", "space_group": "P-1", "property": "orbital make-up of the electronic states", "method": {"name": "r²SCAN, with Löwdin's projections of the states", "program": "our DFT code", "known_error": "In our tests on 61 crystals, our DFT code and VASP agreed within 0.05 eV on a centre and 1 point on a share nine times in ten, but another choice of orbitals often changes a share by 10 to 60% of itself, and typically moves a centre by 0.1 eV, or by 0.3 for an early metal's d and 0.7 for a metal's p."}, "notes": ["Our DFT code projects the states on free atoms' orbitals, made orthogonal by Löwdin's method, and our own script averages over energy, so counts and shares are approximate.", "A shell's centre is the mean energy of the middle 80% of its filled states, over all its element's atoms, and its marks are the means around their 10% and 90% points. Its count includes its share of the bonds, so a formally empty shell has one too.", "What a shell has below the lowest energy that is counted, as in the 2s bands of N, O and F, is left out, so its count can be short.", "Energies are from the valence-band top, and states are counted down to −12 eV. A shell may have gaps between its marks, so its centre is a mean and needn't be a level. Weight in a distant band can pull a mark far out, and the centre too.", "The shares of the highest filled and the lowest empty state are means over any states that are degenerate with them. Those within 0.3 eV can differ, since a flatter band nearby can outweigh that state.", "The rest of the states lies in shells that aren't named, such as most elements' outer s, or in no orbital, as between the atoms. Most metals' empty p shells aren't projected on, so their neighbours' counts and shares take in part of that weight.", "These states are calculated without spin–orbit coupling, which would split Au 5d.", "The remaining notes are on the crystal's structure and ground state.", "The magnetic orders were compared without spin–orbit coupling, which is strong on Ru, and can change which is lowest.", "r²SCAN can choose the wrong magnetic order, or give one to a crystal that really has none."], "caution": "The crystal's structure or ground state is in some doubt; see the notes after the results.", "values": {"filled_shells": {"Au 5d": {"electrons_per_atom": 9.2, "centre_eV": -2.73, "lower_mark_eV": -5.6, "upper_mark_eV": -1.1}, "Ru 4d": {"electrons_per_atom": 5.8, "centre_eV": -3.86, "lower_mark_eV": -8.4, "upper_mark_eV": -0.5}, "P 3p": {"electrons_per_atom": 1.0, "centre_eV": -6.63, "lower_mark_eV": -8.3, "upper_mark_eV": -3.1}, "O 2p": {"electrons_per_atom": 5.0, "centre_eV": -4.57, "lower_mark_eV": -8.3, "upper_mark_eV": -1.7}}, "shares_within_0.3_eV_of_the_valence_band_top_percent": {"Ru 4d": 38, "O 2p": 35, "Au 5d": 19, "P 3p": 1, "the rest": 8}, "shares_within_0.3_eV_of_the_conduction_band_bottom_percent": {"Ru 4d": 56, "O 2p": 25, "Au 5d": 11, "P 3p": 2, "the rest": 5}, "shares_of_the_highest_filled_state_percent": {"Ru 4d": 63, "O 2p": 33, "P 3p": 1, "the rest": 3}, "shares_of_the_lowest_empty_state_percent": {"Ru 4d": 69, "O 2p": 20, "Au 5d": 4, "P 3p": 2, "the rest": 4}}, "structure": {"cell": {"a": 4.694, "b": 4.998, "c": 7.328, "alpha": 81.32, "beta": 87, "gamma": 64.5}, "sites": [["Au", "1a", 0, 0, 0], ["Ru", "1b", 0, 0, 0.5], ["P", "2i", 0.3524, 0.3135, 0.712], ["O", "2i", 0.2253, 0.2243, 0.5542], ["O", "2i", 0.2278, 0.2586, 0.9016], ["O", "2i", 0.2771, 0.8756, 0.2825], ["O", "2i", 0.2886, 0.6448, 0.6674]], "relaxed_in": "r²SCAN", "starting_structure": "a calculated one from the Alexandria database"}, "ground_state": {"method": "r²SCAN", "program": "our DFT code", "energy_above_hull_meV_per_atom": 60, "magnetic_order": "antiferromagnetic"}, "notes_on_the_results": {"notes": ["The remaining notes are on the crystal's structure and ground state.", "The crystal's relaxation began in space group C2/m with 12 atoms in the primitive cell, and didn't keep that symmetry.", "Against the structure on which the magnetic orders were first compared, the lowest one's relaxation strains the crystal by up to 7.1% and shifts atoms by up to 0.40 Å.", "Without a U, the gap in r²SCAN of a compound with moments on an open d shell can be several times too narrow."]}, "run_times": {"this_property": ["Our DFT code, r²SCAN single point with density of states (24 atoms, 96 k-points, 616-point k-mesh for the density of states, spin-polarised): 97 s on 16 vCPUs (AMD EPYC)."]}}